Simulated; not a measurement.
{"formula": "Ba5SrAg2", "space_group": "Immm", "property": "magnetic moments under pressure", "method": {"name": "r²SCAN, from cells of slightly less and more volume with the shape and atoms relaxed, at 0 K", "program": "dft", "known_error": "In our tests of r²SCAN on three strongly magnetic metals, the net moment's fall with pressure was within 12% of the measured one in two of them, but three times too small in YFe₂, and in 29 crystals whose d ln m/d ln V was 1 or more, another meta-GGA found no magnetic order in half, and typically differed by a factor of two in the rest."}, "notes": ["The remaining notes are on the crystal's structure and ground state.", "r²SCAN can give a metal moments that are too large, or that the real one lacks, and can choose the wrong order."], "caution": "Some of these results are doubtful; see the notes after them.", "structure": {"cell": {"a": 5.036, "b": 8.958, "c": 18.247}, "sites": [["Ba", "2a", 0, 0, 0], ["Ba", "8l", 0, 0.2487, 0.3417], ["Sr", "2d", 0.5, 0, 0.5], ["Ag", "4i", 0, 0, 0.1923]], "relaxed_in": "r²SCAN", "starting_structure": "a calculated one from the Alexandria database"}, "values": {"log_moment_slope_with_log_volume": null, "hydrostatic_bulk_modulus_GPa": null}, "ground_state": {"method": "r²SCAN", "program": "dft", "energy_above_hull_meV_per_atom": 52, "magnetic_order": "ferromagnetic", "kind_of_order_is_decided_in_this_method": false}, "notes_on_the_results": {"notes": ["Under pressure the cell has a strain that costs next to nothing, so no slope is given.", "Its elastic constants didn't settle whether the structure is mechanically stable, and these results are for it with its symmetry kept.", "The remaining notes are on the crystal's structure and ground state.", "The magnetic order is undecided, since no order with opposed spins was tried."]}, "run_times": {"this_property": ["r²SCAN relaxation in a fixed cell, 5 runs (8 atoms, 240 k-points, spin-polarised): from 47 s (1 step) to 3.3 min (4 steps) on 16 vCPUs, summing to 9.7 min."]}}